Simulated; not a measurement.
{"formula": "Na2AgAs", "space_group": "Cmcm", "property": "second-order optical susceptibility", "method": {"name": "the symmetry of the structure as r²SCAN relaxed it, within 0.03 Å", "program": "dft", "known_error": "It is exact for that structure, but the relaxation can lose a weak distortion, and can't find one that the starting structure's symmetry forbids."}, "notes": ["The remaining notes are on the crystal's structure and ground state.", "A measured crystal that otherwise matches it is reported with a distortion to a lower symmetry, which the calculated one lacks."], "values": {"powder_d_pm_per_V": 0.0, "largest_d_with_pump_and_harmonic_polarised_alike_pm_per_V": 0.0}, "structure": {"cell": {"a": 8.776, "b": 7.395, "c": 5.595}, "sites": [["Na", "8g", 0.1765, 0.355, 0.25], ["Ag", "4a", 0, 0, 0], ["As", "4c", 0, 0.7135, 0.25]], "relaxed_in": "r²SCAN", "starting_structure": "a measured one from the Crystallography Open Database"}, "ground_state": {"method": "r²SCAN", "program": "dft", "energy_above_hull_meV_per_atom": 0, "magnetic_order": "none"}, "notes_on_the_results": {"notes": ["It is zero, since the crystal has an inversion centre.", "The remaining notes are on the crystal's structure and ground state.", "The crystal's relaxation began in space group C222_1 with 8 atoms in the primitive cell, and ended within 0.03 Å of the higher symmetry of space group Cmcm.", "At its size, the gap in r²SCAN is typically 20 to 40% too narrow, by our tests, and can be under half the real one."]}}